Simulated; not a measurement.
{"reaction": "WO2HCl → WO2 + HCl", "what": "Reductive elimination of H–Cl from chlorohydridodioxotungsten, in the gas", "about": "Each species is calculated as one uncharged molecule in vacuum, in its lowest form found, whatever its form in a real solid, liquid or vapour. Molecules are chosen to fill series, and some have never been made.", "series": ["Reductive elimination of H–X from WO2HX, in the gas"], "method": {"program": "The DFT code, in Gaussian basis sets, with all electrons and scalar relativity (X2C).", "structures": "Shapes, conformers and spins were searched with the learned potential OrbMol-v2. The lowest few of each spin were then relaxed in PBE0-D3(BJ), which also gave the harmonic vibrations. That used x2c-TZVPPall on C and H, and the energies' basis on other atoms.", "energies": "Single points on those structures, each with a search for lower electronic states, in x2c-TZVPPall (quadruple zeta from K on) with added diffuse functions, and with no counterpoise correction. Open shells are unrestricted, and so is a singlet where that lowers it. Each species has the spin that is lowest in ωB97M-V, which is the main method. ωB97M(2) is a double hybrid. Its second-order term can fail badly for a partly filled d shell, above all in the first row.", "CCSD(T)": "On restricted Hartree–Fock orbitals, in x2c-TZVPPall, plus MP2's change on going to x2c-QZVPPall with added diffuse functions. Hf to Hg instead have cc-pwCVTZ-PP and cc-pwCVQZ-PP, with core potentials. The valence is correlated, with any shells just under it, and the rest is frozen. It isn't extrapolated to a complete basis.", "thermal_terms": "An ideal gas at 1 bar, of rigid rotors with PBE0-D3(BJ)'s unscaled harmonic vibrations. The entropy of modes under about 100 cm⁻¹ is damped by Grimme's formula. Only one conformer counts, so entropies and free energies of floppy molecules are rough. All the methods share these terms, and the spin–orbit shift.", "charges_and_bond_orders": "Intrinsic charges and spin populations come from the DFT code's own form of intrinsic atomic orbitals, and bond orders are Wiberg–Mayer indices in similar orbitals.", "spin_orbit_coupling": "Its shift is that of self-consistent two-component PBE0, in a triple-zeta basis with spin–orbit core potentials on heavy atoms. A light degenerate radical has its first-order lowering instead, and a free F, Cl or Br atom has its hydride's shift plus that lowering (an atom's from the DFT code's built-in PBE atom)."}, "check_against_measurements": "This reaction counts as unchecked, as the check had too few cases like it. On 16 measured enthalpies of reductive elimination (of H2, CH4, SiH4 or a halogen, mostly from groups 13 and 14), ωB97M-V is off by a mean of 11 kJ/mol (3.7%), and passes the marks that were set beforehand.", "check_of_the_search": "Of 139 random reactions that were searched again, with 2.5 times the effort and other random starts, 0 of 263 species and 2 of 32 saddles came out over 4 kJ/mol lower. The largest fall in a barrier was 41 kJ/mol (13%). The reaction enthalpies moved by a mean of 0.1 kJ/mol (0.04%). That leaves out 1 whose repeat hadn't ended.", "doubts": ["Some of these results are doubtful; see the notes after them."], "products_less_reactants": {"enthalpy_at_298_K_kJ_per_mol": {"ωB97M-V": 368.2, "PBE0-D3(BJ)": 374.2, "r²SCAN-D4": 383.3, "ωB97M(2)": 372.3, "CCSD(T)": 352.7}, "agreement": "The 5 values agree on its sign. They span 31 kJ/mol, or 8% of ωB97M-V's.", "its_parts_kJ_per_mol": {"ωB97M-V electronic energy": 373.6, "spin–orbit shift": -2.5, "PBE0-D3(BJ) zero-point energy": -7.0, "heating to 298 K": 4.1}, "PBE0-D3(BJ)_entropy_at_298_K_J_per_mol_K": 139, "ωB97M-V_Gibbs_energy_at_1_bar_kJ_per_mol": {"298 K": 327, "500 K": 299, "700 K": 271}, "D3(BJ)_dispersion's_part_of_PBE0's_value_kJ_per_mol": 6.1}, "barrier": {"path": "One step, in the reactant's spin, in which a hydrogen moves from the centre to the ligand, which leaves. No other mechanism was searched, and one may be faster.", "no_result": "The learned potential OrbMol-v2 found a saddle point, but neither PBE0-D3(BJ) nor ωB97M-V gave one from it that joins these reactants and products. That doesn't show that there is none."}, "species": [{"species": "WO2HCl", "name": "chlorohydridodioxotungsten", "formula": "HClO2W", "spin": "singlet", "starts_relaxed": {"by the learned potential": 16, "by DFT, until clearly higher": 3}, "in_PBE0-D3(BJ)": {"bonds_to_the_centre": [{"ligand": "O", "count": 2, "distances_Å": {"W–O": 1.686}, "bond_order": 1.88, "relaxed_force_constant_N_per_m": 938, "ligand's_intrinsic_charge_e": -0.53}, {"ligand": "H", "count": 1, "distances_Å": {"W–H": 1.709}, "bond_order": 0.8, "relaxed_force_constant_N_per_m": 243, "ligand's_intrinsic_charge_e": -0.21}, {"ligand": "Cl", "count": 1, "distances_Å": {"W–Cl": 2.25}, "bond_order": 0.89, "relaxed_force_constant_N_per_m": 297, "ligand's_intrinsic_charge_e": -0.33}], "angles_degrees": {"Cl–W–H": [113], "Cl–W–O": [114], "H–W–O": [103], "O–W–O": [108]}, "centre's_charge_e": {"intrinsic": 1.61, "Bader": 2.58}, "dipole_moment_D": 2.2, "highest_filled_level_eV": -9.66, "orbital_gap_eV": 6.26, "zero_point_energy_kJ_per_mol": 39.6, "entropy_at_298_K_J_per_mol_K": 321, "strongest_harmonic_infrared_bands_[cm⁻¹,km/mol]": [[176, 16], [429, 44], [1031, 177], [1080, 82], [2050, 61]], "atoms_Å": "W 0.000 0.000 0.000; O 0.587 -1.580 0.060; O 0.230 0.592 -1.562; H 1.156 0.870 0.910; Cl -2.094 0.244 0.787"}}, {"species": "WO2", "name": "tungsten dioxide", "formula": "O2W", "spin": "singlet", "⟨S²⟩_in_ωB97M-V": 0.443, "spins_tried": ["singlet", "triplet"], "electronic_energies_of_other_low_spins_over_this_one_kJ_per_mol": {"triplet": {"ωB97M-V": 20.7, "PBE0-D3(BJ)": 12.4, "r²SCAN-D4": 12.0, "ωB97M(2)": 24.9}}, "starts_relaxed": {"by the learned potential": 18, "by DFT, until clearly higher": 6}, "in_PBE0-D3(BJ)": {"bonds_to_the_centre": [{"ligand": "O", "count": 2, "distances_Å": {"W–O": 1.678}, "bond_order": 2.07, "relaxed_force_constant_N_per_m": 946, "ligand's_intrinsic_charge_e": -0.52}], "angles_degrees": {"O–W–O": [107]}, "centre's_charge_e": {"intrinsic": 1.04, "Bader": 1.71}, "centre's_intrinsic_spin_population": 0.0, "dipole_moment_D": 3.6, "highest_filled_level_eV": -6.95, "orbital_gap_eV": 3.68, "zero_point_energy_kJ_per_mol": 14.7, "entropy_at_298_K_J_per_mol_K": 273, "strongest_harmonic_infrared_bands_[cm⁻¹,km/mol]": [[346, 1], [1029, 169], [1082, 70]], "atoms_Å": "W 0.000 0.000 0.000; O 1.501 0.748 0.060; O -1.001 0.999 -0.902"}}, {"species": "HCl", "name": "hydrogen chloride", "formula": "HCl", "smiles": "Cl", "spin": "singlet"}], "notes_on_the_results": {"doubts": ["In ωB97M-V, WO2 is a mixture of spins (⟨S²⟩ is 0.44, against 0.00 for a pure singlet), and its energy isn't corrected for that."]}, "run_times": ["search over shapes, conformers and spins, with the learned potential OrbMol-v2, 3 runs (2 to 5 atoms): 9 to 13 s each on 4 vCPUs (AMD EPYC).", "PBE0-D3(BJ) relaxations and vibrations, in the DFT code, 3 runs (2 to 5 atoms): 4 to 537 s each on 4 vCPUs (AMD EPYC).", "single points in four functionals, with PBE0's charges and bond orders, in the DFT code, 4 runs (2 to 5 atoms): 8 to 69 s each on 4 vCPUs (AMD EPYC).", "PBE0 single points without and with spin–orbit coupling, in the DFT code, 3 runs (2 to 5 atoms): 3 to 19 s each on 4 vCPUs (AMD EPYC).", "CCSD(T) in a triple-zeta basis, and MP2 in a quadruple-zeta one, in the DFT code, 2 runs (3 to 5 atoms): 7 to 20 s each on 8 vCPUs (AMD EPYC).", "CCSD(T) in a triple-zeta basis, and MP2 in a quadruple-zeta one, in the DFT code (2 atoms): 3 s on 4 vCPUs (AMD EPYC).", "search for the saddle point, with the learned potential OrbMol-v2 (5 atoms): 54 s on 4 vCPUs (AMD EPYC).", "PBE0-D3(BJ) saddle search and vibrations, in the DFT code (5 atoms): 292 s on 4 vCPUs (AMD EPYC).", "ωB97M-V saddle search, relaxations and vibrations, in the DFT code (5 atoms): 300 s on 8 vCPUs (AMD EPYC)."]}